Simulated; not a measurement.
{"formula": "LaYO2(O2)", "space_group": "Cm", "property": "surface energy and band edges", "of": {"face": "(1 0 0)", "terminations": ["half a plane of O, with O at 1.05 Å, O at 1.52 Å and Y at 1.81 Å beneath it as cut", "half a plane of O, with O at 0.47 Å and La at 0.82 Å beneath it as cut"]}, "method": {"name": "r²SCAN on a slab", "program": "dft"}, "notes": ["The cut leaves half of one plane on each side, and a face that ends in a whole plane can have very different values.", "The cut breaks 9.7 La–O (2.37 to 2.68 Å), 9.7 Y–O (2.29 to 2.67 Å) and 1.9 O–O (1.49 Å) bonds per nm², for the two new faces together.", "The slab's two sides differ, so its energy and stress are their means, and any pair of numbers is in the order of the terminations.", "The slab is bare and stoichiometric. A learned potential (PET-OMat) chose its cut.", "The remaining notes are on the crystal's structure and ground state.", "The gap in r²SCAN is typically 20 to 30% too narrow, by our tests."], "caution": "Some of these results are doubtful; see the notes after them.", "structure": {"cell": {"a": 6.66, "b": 3.981, "c": 6.462, "beta": 98.01}, "sites": [["La", "2a", 0, 0, 0], ["Y", "2a", 0.398, 0, 0.4614], ["O", "2a", 0.0522, 0, 0.387], ["O", "2a", 0.3546, 0, 0.1062], ["O", "2a", 0.624, 0, 0.7869], ["O", "2a", 0.7826, 0, 0.6462]], "relaxed_in": "r²SCAN", "starting_structure": "a calculated one from the Alexandria database", "slab": {"atoms": 84, "thickness_A": 23.1, "surface_cell": {"a": 6.46, "b": 7.96, "gamma": 90.0}}}, "values": {"mean_surface_energy_J_per_m2": null, "ionisation_energy_eV": null, "electron_affinity_eV": null}, "ground_state": {"method": "r²SCAN", "program": "dft", "energy_above_hull_meV_per_atom": 28, "magnetic_order": "none"}, "notes_on_the_results": {"notes": ["As cut, the slab has an electric field inside, from a polar cut or from charge that passes between its sides, and it wasn't relaxed. Another termination of this face needn't have one. Such a field tilts a slab's levels, and makes its energy depend on its thickness. So its figures are unreliable, and none is given as a value."], "on_the_method": {"known_error": "None applies, since it gives no value."}}, "run_times": {"this_property": ["The learned potential PET-OMat, first guess at the structure, which DFT may not use (6 atoms): 12 s on 4 vCPUs (Intel Xeon).", "The learned potential PET-OMat, screening and relaxations of candidate slabs, 6 runs (at most 128 atoms): from 28 s (1 face) to 2.3 min (12 faces) on 16 vCPUs, summing to 7.4 min.", "r²SCAN single point, 13 runs: from 22 s (42 atoms, 18 k-points, cell with vacuum) to 11 min (84 atoms, 63 k-points, cell with vacuum) on 16 vCPUs, summing to 46 min.", "r²SCAN single point, 9 runs: from 5 s (6 atoms, 144 k-points) to 93 s (36 atoms, 16 k-points, cell with vacuum) on 4 vCPUs, summing to 3.9 min.", "r²SCAN relaxation in a fixed cell (36 atoms, 9 k-points, cell with vacuum, 6 steps): 2.4 min on 4 vCPUs (Intel Xeon Platinum 8375C).", "r²SCAN relaxation in a fixed cell (54 atoms, 9 k-points, cell with vacuum, 6 steps): 40 s on 16 vCPUs (AMD EPYC).", "r²SCAN single point with band energies (54 atoms, 16 k-points, bands at 20 k-points, cell with vacuum): 83 s on 16 vCPUs (AMD EPYC).", "r²SCAN single point with band energies, 2 runs (6 atoms, bands at 1 k-point): 6 s (64 k-points) and 11 s (108 k-points) on 4 vCPUs (AMD EPYC).", "HSE06 single point with band energies (6 atoms, 64 k-points, bands at 7 k-points): 17 s on 16 vCPUs (AMD EPYC).", "HSE06 single point (36 atoms, 4 k-points, cell with vacuum): 7.2 min on 16 vCPUs (AMD EPYC).", "Together these used 17 vCPU-hours.", "These runs were for 8 cuts of its faces together."]}}